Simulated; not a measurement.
{"formula": "La2Al4O9", "space_group": "Pbam", "property": "surface energy and band edges", "of": {"face": "(1 0 0)", "termination": "La (out of LaAlO2), with AlO2 (out of LaAlO2) at 1.55 Å and 2 O at 1.89 Å beneath it as cut"}, "method": {"name": "r²SCAN on a slab, with HSE06 for the band edges that are marked so", "program": "dft", "known_error": "In our tests on ten faces, ionisation energies were on average 0.4 eV off in HSE06 and 0.8 in r²SCAN, and up to 1.1 and 1.7 too low (MgO), and seven faces' affinities 0.3 and 0.4 eV off on average, and up to 0.9 and 1.2; the surface energy is untested."}, "notes": ["The cut isn't flat, but goes round some atoms.", "The cut breaks 12.6 La–O (2.30 to 2.55 Å) and 4.2 Al–O (1.77 Å) bonds per nm², for the two new faces together.", "The slab is bare and stoichiometric. A learned potential (PET-OMat) chose its cut and starting positions, from which r²SCAN relaxed it, with its middle held. A reconstruction may have been missed.", "The remaining notes are on the crystal's structure and ground state.", "The gap in r²SCAN is typically 20 to 30% too narrow, by our tests."], "caution": "Some of these results are doubtful; see the notes after them.", "values": {"surface_energy_J_per_m2": null, "ionisation_energy_eV": 3.06, "electron_affinity_eV": -1.26, "ionisation_energy_hse06_eV": 3.68, "electron_affinity_hse06_eV": -1.61, "tensile_surface_stress_averaged_over_directions_N_per_m": -0.1, "outer_atoms_move_out_from_slab_middle_A": {"La": -0.12}}, "structure": {"cell": {"a": 7.639, "b": 8.395, "c": 5.666}, "sites": [["La", "4g", 0.1489, 0.325, 0], ["Al", "4e", 0, 0, 0.2588], ["Al", "4h", 0.1425, 0.6612, 0.5], ["O", "2d", 0, 0.5, 0.5], ["O", "4g", 0.1533, 0.0514, 0], ["O", "4h", 0.1479, 0.0727, 0.5], ["O", "8i", 0.103, 0.782, 0.2499]], "relaxed_in": "r²SCAN", "starting_structure": "a calculated one from the Materials Project", "slab": {"atoms": 90, "thickness_A": 22.9, "surface_cell": {"a": 5.67, "b": 8.39, "gamma": 90.0}}}, "ground_state": {"method": "r²SCAN", "program": "dft", "energy_above_hull_meV_per_atom": 115, "magnetic_order": "none"}, "notes_on_the_results": {"notes": ["Relaxed in a learned potential, the crystal would itself distort in this face's cell. That may have lowered the surface energy by up to 0.16 J/m², so it isn't given as a value. The slab's free planes may have distorted too, so its other values are less sure.", "Relaxing forms new Al–O bonds of 1.81 Å in place of severed ones.", "The slab's lowest empty level lies 1.7 eV below the crystal's conduction band. It isn't counted as a state of the face, since it is bound by under 0.7 eV, if at all, and so probably spreads into the vacuum.", "The surface stress isn't converged with thickness: a thinner slab gives 0.2 N/m.", "Another cut of this face, which the learned potential puts about as low or lower, wasn't calculated to the end or failed a check."]}, "run_times": {"this_property": ["The learned potential PET-OMat, first guess at the structure, which DFT may not use (30 atoms): 15 s on 4 vCPUs (AMD EPYC).", "The learned potential PET-OMat, screening and relaxations of candidate slabs, 3 runs (at most 128 atoms): from 6.9 min (1 face) to 29 min (13 faces) on 16 vCPUs, summing to 44 min.", "r²SCAN relaxation in a fixed cell (90 atoms, 4 k-points, cell with vacuum, 8 steps): 5 s on one H100 GPU.", "r²SCAN relaxation in a fixed cell, 8 runs (cell with vacuum): from 14 s (60 atoms, 6 k-points, 6 steps) to 2.9 min (150 atoms, 4 k-points, 9 steps) on 16 vCPUs, summing to 7.6 min.", "r²SCAN single point, 7 runs: from 11 s (30 atoms, 36 k-points) to 2.6 min (90 atoms, 6 k-points, cell with vacuum) on 4 vCPUs (Intel Xeon), summing to 7.0 min.", "r²SCAN single point, 8 runs: from 9 s (60 atoms, 24 k-points) to 69 s (150 atoms, 6 k-points, cell with vacuum) on 16 vCPUs, summing to 4.8 min.", "r²SCAN single point with band energies, 4 runs (cell with vacuum): from 83 s (90 atoms, 12 k-points, bands at 22 k-points) to 2.9 min (150 atoms, 6 k-points, bands at 14 k-points) on 16 vCPUs (Intel Xeon), summing to 8.1 min.", "r²SCAN single point with band energies, 2 runs (30 atoms, bands at 1 k-point): 12 s (16 k-points) and 13 s (24 k-points) on 4 vCPUs (Intel Xeon).", "HSE06 single point with band energies (30 atoms, 16 k-points, bands at 3 k-points): 24 s on 16 vCPUs (AMD EPYC).", "HSE06 single point, 2 runs (60 atoms, 6 k-points, cell with vacuum): 1.7 to 1.9 min each on 16 vCPUs (Intel Xeon).", "Together these used 19 vCPU-hours and 5 s of an H100.", "These runs were for 5 cuts of its faces together."]}}